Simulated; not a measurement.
{"formula": "Zn2Ge2As3P", "space_group": "C2", "property": "electric field gradients and quadrupole couplings", "method": {"name": "r²SCAN", "program": "dft", "known_error": "In our tests on 74 crystals, 83 quadrupole couplings of various elements lay typically 10% from the measured ones, and within 25% four times in five, though small ones can be far off."}, "notes": ["The gradients are for atoms at rest. Vzz is the tensor's principal value of largest size. A coupling is the size of eQVzz/h, for the isotope's tabulated quadrupole moment Q (Stone, IAEA, INDC(NDS)-0833, 2021). A site's number counts its element's sites in the structure's order."], "caution": "Some of these results are doubtful; see the notes after them.", "values": {"sites": {"Zn": {"Vzz_1e21_V_per_m2": -1.47, "asymmetry": 0.7, "isotope": "67Zn", "quadrupole_coupling_size_MHz": 4.34, "highest_NQR_line_MHz": 1.21}, "Ge": {"Vzz_1e21_V_per_m2": 0.42, "asymmetry": 0.72, "isotope": "73Ge", "quadrupole_coupling_size_MHz": 1.97, "highest_NQR_line_MHz": 0.314}, "As1": {"Vzz_1e21_V_per_m2": -18.6, "asymmetry": 0.69, "Vzz_axis": "at 88° to its shortest bond (to Ge)", "isotope": "75As", "quadrupole_coupling_size_MHz": 140, "highest_NQR_line_MHz": 75.2}, "As2": {"Vzz_1e21_V_per_m2": -18.3, "asymmetry": 0.72, "Vzz_axis": "at 87° to its shortest bond (to Ge)", "isotope": "75As", "quadrupole_coupling_size_MHz": 138, "highest_NQR_line_MHz": 74.5}, "P": {"Vzz_1e21_V_per_m2": -7.12, "asymmetry": 0.81}}}, "structure": {"cell": {"a": 12.392, "b": 5.625, "c": 5.605, "beta": 116.63}, "sites": [["Zn", "4c", 0.1208, 0, 0.8613], ["Ge", "4c", 0.1236, 0.4862, 0.3787], ["As", "2a", 0, 0.7393, 0], ["As", "4c", 0.2499, 0.2405, 0.2488], ["P", "2b", 0, 0.2484, 0.5]], "relaxed_in": "r²SCAN", "starting_structure": "a calculated one from the Open Quantum Materials Database"}, "ground_state": {"method": "r²SCAN", "program": "dft", "energy_above_hull_meV_per_atom": 3, "magnetic_order": "none"}, "notes_on_the_results": {"notes": ["By Löwdin's projections, As1's p orbital along the axis of Vzz holds 1.59 electrons, and the two across it 1.17 each on average; As2's p orbital along the axis of Vzz holds 1.59 electrons, and the two across it 1.17 each on average. These counts move charge from anions to cations, so they compare only between sites with like neighbours, and to about 0.03 electron. They can explain a change of tens of percent in a gradient, but no smaller one.", "Where the asymmetry is near 1, Vzz's sign and axis say little.", "The remaining notes are on the crystal's structure and ground state.", "At its size, the gap in r²SCAN is typically 20 to 40% too narrow, by our tests, and can be under half the real one."]}, "run_times": {"this_property": ["r²SCAN single point with electric field gradients (8 atoms, 216 k-points): 12 s on 4 vCPUs (AMD EPYC).", "r²SCAN single point (8 atoms, 216 k-points): 16 s on 4 vCPUs (AMD EPYC).", "Together these used 1.9 vCPU-minutes."]}}